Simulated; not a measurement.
{"formula": "ZrAl3", "space_group": "I4/mmm", "property": "surface energy and work function", "of": {"face": "(1 0 1)", "terminations": ["Al, with Al at 0.49 Å, Al at 0.97 Å and Zr at 1.48 Å beneath it as cut", "Al, with Al at 0.49 Å and Zr at 1.00 Å beneath it as cut"]}, "method": {"name": "r²SCAN on a slab", "program": "dft", "known_error": "In our r²SCAN tests, work functions were 0.2 eV too low on average and up to 0.7 (37 faces of 16 crystals), and five elements' mean surface energies within 21% of measurement; compounds' are untested."}, "notes": ["The surface stress is rough: in our test on one face of a metal, it went from 0.8 to 1.9 N/m with the mesh and the thickness.", "The cut breaks 28.3 Al–Al (2.83 to 2.94 Å) and 22.6 Zr–Al (2.83 to 3.02 Å) bonds per nm², for the two new faces together.", "The slab's two sides differ, so its energy and stress are their means, and any pair of numbers is in the order of the terminations.", "The slab is bare and stoichiometric. A learned potential (PET-OMat) chose its cut and starting positions, from which r²SCAN relaxed it, with its middle held. A reconstruction may have been missed, and no other thickness was tried."], "caution": "The crystal's structure or ground state is in some doubt; see the notes after the results.", "values": {"mean_surface_energy_J_per_m2": 1.85, "work_function_eV": [4.69, 4.14], "mean_tensile_surface_stress_averaged_over_directions_N_per_m": 1.6, "outer_atoms_move_out_from_slab_middle_A": [{"Al": 0.02}, {"Al": -0.14}]}, "measured": ["Measured on ZrAl3 (phase not stated): work function 3.31 eV (1400 K, approximate)."], "structure": {"cell": {"a": 4.001, "c": 17.23}, "sites": [["Zr", "4e", 0, 0, 0.1189], ["Al", "4c", 0, 0.5, 0], ["Al", "4d", 0, 0.5, 0.25], ["Al", "4e", 0, 0, 0.3746]], "relaxed_in": "r²SCAN", "starting_structure": "a measured one from the Crystallography Open Database", "slab": {"atoms": 24, "thickness_A": 11.7, "surface_cell": {"a": 4.0, "b": 9.07, "gamma": 102.7}}}, "ground_state": {"method": "r²SCAN", "program": "dft", "energy_above_hull_meV_per_atom": 0, "magnetic_order": "none"}, "notes_on_the_results": {"notes": ["Another cut of this face gives 1.8 J/m², as the mean of its two sides.", "Another cut of this face gives 1.84 J/m².", "The remaining notes are on the crystal's structure and ground state.", "Only estimates put some other structures of this formula higher, so one may still be lower. They rest on stored DFT results in the DFT code's r²SCAN."]}, "run_times": {"this_property": ["The learned potential PET-OMat, first guess at the structure, which DFT may not use (8 atoms): 7 s on 4 vCPUs (Intel Xeon).", "The learned potential PET-OMat, screening and relaxations of candidate slabs, 3 runs (at most 112 atoms): from 23 s (1 face) to 2.1 min (14 faces) on 16 vCPUs (Intel Xeon), summing to 3.1 min.", "r²SCAN relaxation in a fixed cell, 5 runs (cell with vacuum): from 10 s (16 atoms, 81 k-points, 6 steps) to 65 s (48 atoms, 20 k-points, 6 steps) on 16 vCPUs (AMD EPYC), summing to 3.4 min.", "r²SCAN single point, 7 runs: from 21 s (16 atoms, 952 k-points) to 71 s (48 atoms, 42 k-points, cell with vacuum) on 16 vCPUs (AMD EPYC), summing to 5.1 min.", "r²SCAN single point, 3 runs: from 25 s (16 atoms, 196 k-points, cell with vacuum) to 48 s (8 atoms, 1,428 k-points) on 4 vCPUs (AMD EPYC), summing to 1.8 min.", "Together these used 3.2 vCPU-hours.", "These runs were for 5 cuts of its faces together."]}}